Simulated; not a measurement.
{"formula": "Ag2CdSnTe4", "space_group": "I-42m", "property": "Mössbauer parameters", "of": {"nucleus": "119Sn"}, "method": {"name": "r²SCAN+rVV10", "program": "dft", "known_error": "In our tests its isomer shifts missed 27 measured ones by 0.12 mm/s on average, and its splittings were typically a quarter off, and too large for tin(II)."}, "notes": ["The parameters are for atoms at rest. The splitting has the sign of eQVzz, for the excited nucleus's tabulated quadrupole moment Q of −132 mb (Stone, IAEA, INDC(NDS)-0833, 2021).", "The isomer shift is against CaSnO₃ or SnO₂, from the density at the nucleus by a straight line that is fitted to measured shifts. How well it ranks similar crystals hasn't been tested.", "Spin–orbit coupling is left out, which can move the gradients at and beside Sn and Te. In our tests it moved some heavy elements' by next to nothing, and Bi's in Bi₂Se₃ by over half.", "The remaining notes are on the crystal's structure and ground state.", "r²SCAN+rVV10 puts Cu's and Ag's filled d levels too high, so such a compound's gap is typically 0.6 to 1.1 eV too narrow, and can close.", "With spin–orbit coupling a gap in r²SCAN+rVV10 is usually too narrow, so it needn't be nearer the real one than the gap without."], "structure": {"cell": {"a": 6.415, "c": 12.946}, "sites": [["Ag", "4d", 0, 0.5, 0.25], ["Cd", "2a", 0, 0, 0], ["Sn", "2b", 0, 0, 0.5], ["Te", "8i", 0.2457, 0.2457, 0.3712]], "relaxed_in": "r²SCAN+rVV10", "starting_structure": "a calculated one, made by putting other elements into a structure from the Materials Project or the Crystallography Open Database and relaxing it with the learned potential PET-OMat"}, "values": {"sites": {"Sn": {"isomer_shift_mm_per_s": 1.94, "quadrupole_splitting_mm_per_s": -0.04, "Vzz_1e21_V_per_m2": 0.53, "asymmetry": 0, "Vzz_axis": "along c"}}}, "ground_state": {"method": "r²SCAN+rVV10", "program": "dft", "energy_above_hull_meV_per_atom": 26, "magnetic_order": "none"}, "notes_on_the_results": {"notes": ["By Löwdin's projections, Sn's valence shell holds 1.40 s and 2.21 p electrons, of which the p orbital along the axis of Vzz holds 0.72 electrons, and the two across it 0.75 each on average. These counts move charge from anions to cations, so they compare only between sites with like neighbours, and to about 0.03 electron. So small an imbalance says little about the gradient. In a few test crystals an s electron was worth about +3.6 mm/s of shift, and a p electron −0.4."]}, "run_times": {"this_property": ["r²SCAN+rVV10 single point with electric field gradients (8 atoms, 147 k-points): 65 s on 4 vCPUs (Intel Xeon).", "r²SCAN+rVV10 single point (8 atoms, 147 k-points): 30 s on 4 vCPUs (Intel Xeon).", "Together these used 6.3 vCPU-minutes."]}}